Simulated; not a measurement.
{"formula": "CaScO(AsO4)", "space_group": "C2/c", "property": "elastic stiffness", "method": {"name": "r²SCAN, from the stresses under strains of about 1% with the atoms relaxed, at 0 K", "program": "dft", "known_error": "In our tests of r²SCAN on semiconductors and insulators without moments, the bulk modulus was typically 6% from the measured one (167 crystals), and the shear modulus 4%, mostly too high (57)."}, "notes": ["The constants are the independent ones, in Voigt's notation, with x along a and y in the plane of a and b.", "The remaining notes are on the crystal's structure and ground state.", "The gap in r²SCAN is typically 20 to 30% too narrow, by our tests."], "structure": {"cell": {"a": 6.837, "b": 9.097, "c": 7.242, "beta": 112.54}, "sites": [["Ca", "4e", 0, 0.3233, 0.25], ["Sc", "4a", 0, 0, 0], ["As", "4e", 0, 0.6745, 0.25], ["O", "4e", 0, 0.0846, 0.25], ["O", "8f", 0.1122, 0.2187, 0.6254], ["O", "8f", 0.1711, 0.4393, 0.9204]], "relaxed_in": "r²SCAN", "starting_structure": "a calculated one from the Alexandria database"}, "values": {"bulk_modulus_GPa": null, "shear_modulus_GPa": null, "young_modulus_GPa": null, "poisson_ratio": null, "elastically_stable": false, "elastic_constants_GPa": {"C11": 143, "C12": 59.0, "C13": 46.3, "C22": 235, "C23": 73.0, "C33": 169, "C44": 27.0, "C55": 64.5, "C66": 20.1, "C15": 25.6, "C25": 1.4, "C35": -16.1, "C46": 38.1}, "density_g_per_cm3": 3.83}, "ground_state": {"method": "r²SCAN", "program": "dft", "energy_above_hull_meV_per_atom": 24, "magnetic_order": "none"}, "notes_on_the_results": {"notes": ["The crystal is mechanically unstable, and has no moduli: a strain in the proportions ε₄ = −0.9, ε₆ = 1 lowers its energy."]}, "run_times": {"this_property": ["r²SCAN relaxation in a fixed cell for the elastic constants, 9 runs (16 atoms, 100 k-points): from 9 s (1 step) to 23 s (7 steps) on 16 vCPUs (AMD EPYC), summing to 2.4 min."]}}